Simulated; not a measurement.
{"formula": "YAgMo2O8", "space_group": "I-4m2", "property": "band gap", "method": {"name": "HSE06, without phonons or spin–orbit coupling, but for the values that name the coupling", "program": "dft", "known_error": "In our tests on 25 oxides of early transition metals to which it gave 2 to 4 eV, HSE06 missed the measured gap, mostly an edge of absorption, by 0.4 eV on average, and was usually too wide."}, "structure": {"cell": {"a": 7.357, "c": 6.527}, "sites": [["Ag", "2a", 0, 0, 0], ["Y", "2c", 0, 0.5, 0.25], ["Mo", "2b", 0, 0, 0.5], ["Mo", "2d", 0, 0.5, 0.75], ["O", "8i", 0.1991, 0, 0.6514], ["O", "8i", 0.3175, 0, 0.0729]], "relaxed_in": "r²SCAN", "starting_structure": "a calculated one from the Alexandria database"}, "values": {"band_gap_eV": 3.27, "gap_type": "direct", "valence_top_at": "Γ", "conduction_bottom_at": "Γ", "least_direct_gap_eV": 3.27, "band_gap_with_spin_orbit_eV": 3.23}, "ground_state": {"method": "r²SCAN", "program": "dft", "energy_above_hull_meV_per_atom": 39, "band_gap_eV": 2.08, "magnetic_order": "none"}, "notes_on_the_results": {"notes": ["The gap with spin–orbit coupling is HSE06's, less the 0.04 eV that the coupling takes from the gap in r²SCAN on this structure.", "The remaining notes are on the crystal's structure and ground state.", "The crystal lies 39 meV per atom above another structure of this formula, one built by analogy with a form of YAgW₂O₈, in space group C2/m."]}, "run_times": {"this_property": ["HSE06 single point with band energies (12 atoms, 45 k-points, bands at 4 k-points): 17 s on 16 vCPUs (AMD EPYC).", "r²SCAN+SOC single point with band energies (12 atoms, 45 k-points, with a search for the band edges over many further k-points): 28 s on 16 vCPUs (AMD EPYC).", "Together these used 12 vCPU-minutes.", "Of these, the runs added for a study of the band edges with spin–orbit coupling (methods run: r²SCAN+SOC) used 7.5 vCPU-minutes.", "A calculation may also rest on runs that weren't added for it."]}}